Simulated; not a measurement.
{"formula": "Li2AgReCl8", "space_group": "P2/m", "property": "relaxed structure and formation energy", "method": {"name": "r²SCAN+rVV10", "program": "dft"}, "notes": ["A learned potential took the relaxation's first steps, and DFT finished it. No distortion of lower symmetry was looked for, except any that an order of spins or orbitals brings, so the crystal may be unstable against one.", "The values with spin–orbit coupling rest on a further run, with no atom moved and the spins started along c. All the others leave it out.", "The hull is built from a list of measured and predicted phases of these elements, in the same method. Most of those were relaxed by a learned potential and then loosely by DFT, which in a few left the potential's cell as it was.", "In our tests the cohesive energies of 22 transition metals missed by 0.4 eV per atom on average, and a compound carries its elements' errors in proportion.", "A label such as Cl1 counts that element's sites, in the structure's order.", "The formation energy is relative to bcc Li, fcc Ag, hcp Re and Cl₂ molecules.", "Our list of phases has no other structure of this formula, so none was compared.", "Its gap is called direct or indirect in the zone of the magnetic cell, which is twice as large as the crystal's primitive cell and folds its bands.", "Its two gaps alone don't show whether spin–orbit coupling has inverted the bands.", "Without a U, the gap in r²SCAN+rVV10 of a compound with moments on an open d shell can be several times too narrow.", "The magnetic orders were compared without spin–orbit coupling, which is strong on Re, and can change which is lowest.", "r²SCAN+rVV10 can choose the wrong magnetic order, or give one to a crystal that really has none."], "values": {"formation_energy_eV_per_atom": -1.228, "energy_above_hull_meV_per_atom": 26, "cohesive_energy_eV_per_atom": 3.3, "band_gap_eV": 0.1, "gap_is_direct": false, "least_direct_gap_eV": 0.13, "density_g_per_cm3": 3.77, "volume_Å3_per_atom": 21.71, "magnetic_order": "antiferromagnetic", "kind_of_order_is_decided_in_this_method": true, "net_moment_μB_per_formula_unit": 0.0, "formation_energy_with_spin_orbit_eV_per_atom": -1.223, "band_gap_with_spin_orbit_eV": 0.08, "dimensions_of_bonding": 3, "is_polar": false, "nearest_neighbours_Å": {"Re–Cl": 2.34, "Ag–Cl": 2.4, "Li–Cl": 2.44}, "neighbours": {"Li": "6 Cl (2 at 2.44, 2 at 2.56 and 2 at 2.69 Å) [LiCl₆ octahedron, uneven bonds, angles 79 to 101°]", "Ag": "6 Cl (2 at 2.40 and 4 at 2.73 Å, the nearest two 180° apart) [AgCl₆ octahedron, uneven bonds, angles 73 to 107°]", "Re": "6 Cl (4 at 2.34 and 2 at 2.36 Å) [ReCl₆ octahedron]", "Cl1": "1 Ag at 2.40 Å and 2 Li at 2.44 Å", "Cl2": "1 Re at 2.36 Å and 2 Li at 2.56 Å", "Cl3": "1 Re at 2.34 Å, 1 Li at 2.69 Å and 1 Ag at 2.73 Å"}, "shortest_distances_of_other_pairs_Å": {"Li–Li": 3.76, "Ag–Re": 3.87}, "lowest_mixture_of_other_formulas": [{"formula": "Ag2ReCl6", "space_group": "R-3", "share_of_atoms": 0.375, "formation_energy_eV_per_atom": -0.827, "structure_is_from": "the Materials Project"}, {"formula": "LiCl", "space_group": "Fm-3m", "share_of_atoms": 0.333, "formation_energy_eV_per_atom": -2.126, "structure_is_from": "the Materials Project"}, {"formula": "ReCl6", "space_group": "R-3", "share_of_atoms": 0.292, "formation_energy_eV_per_atom": -0.808, "structure_is_from": "the Materials Project"}], "energy_above_that_mixture_meV_per_atom": 26}, "structure": {"cell": {"a": 5.663, "b": 7.732, "c": 5.968, "beta": 94.55}, "sites": [["Li", "2i", 0, 0.2432, 0], ["Ag", "1g", 0.5, 0, 0.5], ["Re", "1h", 0.5, 0.5, 0.5], ["Cl", "2m", 0.2167, 0, 0.1778], ["Cl", "2n", 0.2345, 0.5, 0.1751], ["Cl", "4o", 0.2789, 0.2834, 0.6588]], "relaxed_in": "r²SCAN+rVV10", "before_relaxation": {"source": "a calculated one from the Alexandria database", "space_group": "P2/m", "cell": {"a": 5.948, "b": 7.968, "c": 6.184, "beta": 97.83}, "sites": [["Li", "2i", 0, 0.2353, 0], ["Ag", "1g", 0.5, 0, 0.5], ["Re", "1h", 0.5, 0.5, 0.5], ["Cl", "2m", 0.2104, 0, 0.1821], ["Cl", "2n", 0.2208, 0.5, 0.1856], ["Cl", "4o", 0.2997, 0.2913, 0.6572]]}}, "notes_on_the_results": {"notes": ["Through its 6 Cl, Li shares edges with 2 Li, and corners with 4 Ag and 4 Re. Through its 6 Cl, Ag shares edges with 2 Re, and corners with 8 Li. Through its 6 Cl, Re shares edges with 2 Ag, and corners with 8 Li.", "The crystal's strongest bonds, judged by their lengths, formed layers before its relaxation, and now form a three-dimensional network. A bond that joins them, Li–Cl, has shortened from 2.98 to 2.69 Å."], "on_the_method": {"known_error": "On compounds with a large volume per atom in our tests, it missed measured formation enthalpies by 0.06 eV per atom and volumes by 1.7% on average. Its competing phases and elements may have used any of our builds. Put on one zero, their energies agreed within 0.13 meV per atom in nine of ten, but about one magnetic run in fifty ended in another state."}}, "run_times": {"relaxation_and_ground_state": ["The learned potential PET-MAD, first guess at the structure, which DFT may not use (12 atoms): 11 s on 4 vCPUs (AMD EPYC).", "r²SCAN+rVV10 single point, 2 runs (12 atoms): 18 s (36 k-points, spin-polarised) and 29 s (72 k-points, light settings) on 4 vCPUs (Intel Xeon).", "r²SCAN+rVV10 single point, 19 runs (spin-polarised): from 5 s (12 atoms, 84 k-points, light settings) to 36 s (24 atoms, 45 k-points, light settings) on 16 vCPUs, summing to 4.2 min.", "r²SCAN+rVV10 relaxation, 2 runs (spin-polarised): 24 s (12 atoms, 150 k-points, 6 steps) and 63 s (24 atoms, 90 k-points, 5 steps) on 16 vCPUs (Intel Xeon).", "r²SCAN+rVV10 single point with band energies, 3 runs (24 atoms, spin-polarised): from 10 s (30 k-points, bands at 12 k-points) to 1.9 min (180 k-points, bands at 96 k-points) on 16 vCPUs (Intel Xeon), summing to 2.6 min.", "r²SCAN+rVV10+SOC single point with band energies, 2 runs (24 atoms, 30 k-points): 38 s (bands at 12 k-points) and 57 s (with a search for the band edges over many further k-points) on 16 vCPUs (Intel Xeon).", "Together these used 2.7 vCPU-hours."]}}